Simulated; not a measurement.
{"formula": "Hf2Co3", "space_group": "Cmce", "property": "magnetocrystalline anisotropy and orbital moments", "method": {"name": "r²SCAN with spin–orbit coupling, in the projected form, by second variation, summed by tetrahedra, without the spins' canting", "program": "dft", "known_error": "On 20 ferromagnetic metals in our tests, given their measured structures and orders, it had the measured easy direction for 16 and the anisotropy constant within a factor of two for 10, but another order can reverse its sign. r²SCAN has no unique form for spins that can tilt. On 60 random magnets with small cells, in the DFT code but with smearing, older PAW data and coarser k-meshes, the spin–orbit part in its multicollinear form, which we trust less, differed from the projected form's by a median of 21%, and had the other sign for 6."}, "notes": ["With so heavy an element, second variation can be a third off a self-consistent result.", "The anisotropy is for 0 K, and includes the dipolar energy. We haven't tested the orbital moments against measurements.", "The remaining notes are on the crystal's structure and ground state.", "r²SCAN puts the magnetic metals Cr, Fe and Co too low in energy beside many of their compounds, so one that has been made can seem unstable, most of all where that element is among its competing phases.", "r²SCAN can give a metal moments that are too large, or that the real one lacks, and can choose the wrong order."], "values": {"anisotropy_constant_MJ_per_m3": 0.45, "anisotropy_energy_meV_per_magnetic_atom": 0.07, "easy_axis": "c", "hard_axis": "a", "direction_is_clear_of_the_k_point_error": true, "orbital_moments_μB": {"spins along c": {"Hf": -0.003, "Co1": 0.117, "Co2": 0.058}, "spins along b": {"Hf": -0.012, "Co1": 0.09, "Co2": 0.05}}}, "structure": {"cell": {"a": 5.082, "b": 8.711, "c": 6.721}, "sites": [["Hf", "8f", 0, 0.162, 0.4035], ["Co", "4a", 0, 0, 0], ["Co", "8e", 0.25, 0.3945, 0.25]], "relaxed_in": "r²SCAN", "starting_structure": "a calculated one from the Alexandria database"}, "ground_state": {"method": "r²SCAN", "program": "dft", "energy_above_hull_meV_per_atom": 123, "magnetic_order": "antiferromagnetic"}, "notes_on_the_results": {"notes": ["In the calculated order, spins are parallel out to 3.83 Å, and opposed in all of the Co1–Co2 pairs at 4.03 Å and in all of the Co2–Co2 pairs at 4.20 Å. An element's sites are numbered as they come in the structure. The real crystal's pattern can be another.", "Spin–orbit coupling is added to the collinear state by second variation. In r²SCAN the spin moments within atomic spheres are Hf ±0.04, Co1 ±1.73, Co2 ±0.94 μB.", "The easiest direction is c. Spins along b cost 0.070 meV per magnetic atom more, and along a, the hardest, 0.073. The barrier between the first two is K = 0.45 MJ/m³, to within about 0.05 from the k-points and how they are summed.", "In meV per magnetic atom, the energy along b less that along c is made of +0.067 from spin–orbit coupling in second variation with smearing, −0.017 from removing the smearing and +0.020 from the dipolar fields between the atoms (without a sample's shape). Half the change in each element's spin–orbit energy is Hf +0.055, Co +0.031. That splits what two elements cause together equally between them, and would add up to the first part if second order were exact.", "Orbital moments are means over a site's atoms, projected on orthogonalised (Löwdin) atomic orbitals, in second variation, and positive where parallel to the atom's spin.", "The dipolar part is summed over the spin density of the run without spin–orbit coupling. It leaves out each atom's field on itself, taking an atom to be all the points that lie nearest to it. With touching spheres as the atoms, it would be +0.021 meV per magnetic atom, in place of +0.020.", "In its projected form, r²SCAN sees the spin density only along the direction that is being tested, so a tilt of the spins away from that direction has no exchange field. Symmetry lets the spins cant when they lie along some of these directions. The projected form leaves out the energy of that canting, which can exceed the whole anisotropy, and reverse its sign.", "The finest k-mesh has 4,860 points. The directions' energies are summed on it by tetrahedra, which have no smearing but converge more slowly with the k-mesh. The density, the spin and orbital moments and the elements' shares have a Gaussian smearing of 0.1 eV. The PAW data and the cutoff, of 561 eV, are the defaults of the DFT code."]}, "run_times": {"this_property": ["r²SCAN single point (20 atoms, 180 k-points, spin-polarised): 56 s on 16 vCPUs (Intel Xeon).", "NumPy and SciPy, dipolar sum over the spin density: 8 s on 16 vCPUs (Intel Xeon).", "r²SCAN single point with force-theorem magnetic anisotropy, continued from the converged state, 2 runs (20 atoms, 180 k-points, spin-polarised): 14 min (1,440-point k-mesh for the non-self-consistent bands) and 28 min (4,860-point k-mesh for the non-self-consistent bands) on 16 vCPUs (Intel Xeon).", "Together these used 12 vCPU-hours."]}}